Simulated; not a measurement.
{"formula": "SrCaSi", "space_group": "Pnma", "property": "Seebeck coefficient against doping and temperature", "of": {"carriers": "electrons"}, "method": {"name": "Boltzmann equation at a constant relaxation time, on HSE06's bands with spin–orbit coupling, as our own script fitted them to its levels and r²SCAN's", "program": "The DFT code and BoltzTraP2 26.3.1", "known_error": "In our tests on 16 doped crystals with gaps under 1 eV in r²SCAN, it missed 66 measured coefficients by 20 μV/K in the median, and nine in ten by under 70."}, "notes": ["BoltzTraP2 interpolated the bands from 278 k-points that symmetry leaves distinct, and misses further points near the edges by about 2 meV.", "Each mass is that of one parabolic band with as many electrons and the same conductivity or Seebeck coefficient. Those are of the electrons alone, and count the undoped crystal's own among them.", "The values without an axis are for grains of all orientations side by side.", "While one sign of carrier conducts, the coefficient depends on how the relaxation time changes with energy, and not on its length. The second set of values has scattering in proportion to the density of states, which in doped crystals missed measurements by more, nearly always falling short, and sometimes had the wrong sign.", "Doping only moves the Fermi level in the static crystal's bands, which is crude at 10²¹ per cm³. Phonon drag and polarons are left out, and whether the crystal can be so doped or so heated isn't calculated."], "caution": "Some of these results are doubtful; see the notes after them.", "values": {"net_doping_per_cm3": [1e+18, 1e+19, 1e+20, 1e+21], "seebeck_coefficient_microvolt_per_K": {"300 K": [-363, -176, -51, -40], "600 K": [-457, -264, -115, -73], "900 K": [-465, -341, -181, -101]}, "seebeck_coefficient_with_scattering_by_density_of_states_microvolt_per_K": {"300 K": [-314, -134, -17, 5], "600 K": [-398, -206, -40, 22], "900 K": [-431, -256, -77, 26]}, "seebeck_coefficient_by_axis_microvolt_per_K": {"a": {"300 K": [-373, -185, -55, -60], "600 K": [-471, -278, -132, -98], "900 K": [-342, -366, -211, -124]}, "b": {"300 K": [-361, -174, -49, -36], "600 K": [-453, -260, -106, -66], "900 K": [-480, -331, -167, -91]}, "c": {"300 K": [-364, -178, -56, -30], "600 K": [-466, -274, -134, -67], "900 K": [-520, -362, -202, -103]}}, "conductivity_over_relaxation_time_1e18_per_ohm_m_s": {"300 K": [0.1, 1.0, 8.3, 43], "600 K": [0.092, 0.91, 7.6, 41], "900 K": [0.095, 0.76, 6.6, 38]}, "conductivity_over_relaxation_time_by_axis_1e18_per_ohm_m_s": {"a": {"300 K": [0.037, 0.37, 3.5, 27], "600 K": [0.036, 0.36, 3.4, 26], "900 K": [0.046, 0.33, 3.1, 24]}, "b": {"300 K": [0.22, 2.1, 17, 71], "600 K": [0.19, 1.9, 15, 68], "900 K": [0.19, 1.5, 13, 63]}, "c": {"300 K": [0.05, 0.49, 4.3, 31], "600 K": [0.047, 0.46, 4.2, 29], "900 K": [0.05, 0.41, 3.8, 26]}}, "undoped_seebeck_coefficient_microvolt_per_K": {"600 K": -310, "900 K": -286}, "undoped_seebeck_coefficient_with_scattering_by_density_of_states_microvolt_per_K": {"600 K": -675, "900 K": -469}, "undoped_seebeck_coefficient_by_axis_microvolt_per_K": {"a": {"600 K": 372, "900 K": 119}, "b": {"600 K": -565, "900 K": -400}, "c": {"600 K": -644, "900 K": -486}}, "undoped_conductivity_over_relaxation_time_1e18_per_ohm_m_s": {"600 K": 0.0015, "900 K": 0.045}, "undoped_conductivity_over_relaxation_time_by_axis_1e18_per_ohm_m_s": {"a": {"600 K": 0.0013, "900 K": 0.033}, "b": {"600 K": 0.0027, "900 K": 0.082}, "c": {"600 K": 0.00062, "900 K": 0.021}}, "undoped_carriers_of_each_sign_per_cm3": {"600 K": 1.2e+16, "900 K": 4.5e+17}, "fermi_level_above_the_conduction_band_bottom_eV": {"300 K": [-0.04, 0.03, 0.19, 0.46], "600 K": [-0.15, -0.02, 0.17, 0.44], "900 K": [-0.27, -0.1, 0.12, 0.41]}, "conductivity_mass_in_electron_masses": {"300 K": [0.28, 0.28, 0.34, 0.66], "600 K": [0.31, 0.31, 0.37, 0.69], "900 K": [0.36, 0.37, 0.43, 0.74]}, "seebeck_mass_in_electron_masses": {"300 K": [0.36, 0.36, 0.37, 1.3], "600 K": [0.38, 0.38, 0.46, 1.3], "900 K": [0.47, 0.48, 0.58, 1.2]}, "highest_power_factor_over_relaxation_time_1e10_W_per_m_K2_s": {"300 K": 6.8, "600 K": 22, "900 K": 38}, "doping_at_that_power_factor_per_cm3": {"300 K": 8e+20, "600 K": 1e+21, "900 K": 1e+21}, "seebeck_coefficient_at_that_power_factor_microvolt_per_K": {"300 K": -42, "600 K": -74, "900 K": -101}, "with_a_coefficient_of_at_least_100_microvolt_per_K": {"highest_power_factor_over_relaxation_time_1e10_W_per_m_K2_s": {"300 K": 3.2, "600 K": 12}, "doping_at_that_power_factor_per_cm3": {"300 K": 2e+19, "600 K": 2e+20}, "seebeck_coefficient_at_that_power_factor_microvolt_per_K": {"300 K": -141, "600 K": -100}}, "gap_of_these_bands_eV": 0.86}, "structure": {"cell": {"a": 8.098, "b": 4.933, "c": 9.097}, "sites": [["Sr", "4c", 0.0222, 0.25, 0.1794], ["Ca", "4c", 0.1475, 0.25, 0.5744], ["Si", "4c", 0.2681, 0.25, 0.895]], "relaxed_in": "r²SCAN", "starting_structure": "a measured one from the Crystallography Open Database"}, "ground_state": {"method": "r²SCAN", "program": "dft", "energy_above_hull_meV_per_atom": 0, "magnetic_order": "none"}, "notes_on_the_results": {"notes": ["The bands are r²SCAN's, corrected by a fit to HSE06's own levels at 76 k-points. Near the edges the fit misses a point that is left out of it by about 20 meV, on average.", "The bands have a gap of 0.86 eV, against a gap of 0.69 eV in r²SCAN with spin–orbit coupling. HSE06 was made self-consistent on a thin k-mesh, which can widen a narrow gap by about 0.05 eV.", "Within 0.3 eV of their bottom, the conduction bands have minima at Γ (one valley) and at the zone-boundary point k = (0, 0.5, 0.5) (one valley, shared by 2 bands, 0.29 eV higher). Here k is in the reciprocal axes of the conventional cell. Near the valence band's top the fit misses one of HSE06's own levels by 51 meV. Valleys with a barrier of under 15 meV between them count as one.", "The undoped crystal's own electrons and holes change the coefficient by 10 μV/K or more up to 10¹⁸ per cm³ at 900 K, and the second set's often at heavier doping and lower temperature too. Those values hang on the gap, and on giving electrons and holes the same relaxation time.", "The undoped values hang on the gap, and the coefficient above all on the assumption that electrons and holes have the same relaxation time. At 600 K they hold only for a perfect crystal, since a real one's defects can outnumber so few carriers. At 300 K the gap is too wide for the sums to give them.", "The highest power factor is sought among the dopings of 10¹⁷ to 10²¹ per cm³ that give the coefficient the carriers' own sign, and leave the Fermi level within 0.5 eV of the gap. At 900 K it is still rising at one of those limits. At 300 and 600 K its coefficient is under 100 μV/K in size, so the carriers' own conduction of heat would leave a poor thermoelectric.", "The remaining notes are on the crystal's structure and ground state.", "At its size, the gap in r²SCAN is typically 20 to 40% too narrow, by our tests, and can be under half the real one."]}, "run_times": {"this_property": ["r²SCAN+SOC single point with band energies, 8 runs (12 atoms, 54 k-points): from 10 s (bands at 4 k-points) to 51 s (bands at 111 k-points) on 16 vCPUs (AMD EPYC), summing to 3.4 min.", "Gaussian-process model of a hybrid's correction to the bands, 5 runs: 2 to 4 s each on 4 vCPUs (Intel Xeon), summing to 13 s.", "HSE06+SOC single point with band energies, 4 runs (12 atoms, 12 k-points, light settings): from 2.4 min (bands at 16 k-points) to 3.6 min (bands at 20 k-points) on 16 vCPUs (AMD EPYC), summing to 12 min.", "BoltzTraP2, band interpolation and Boltzmann transport (12 atoms, 17 bands, 278 irreducible k-points): 8 s on 4 vCPUs (Intel Xeon).", "BoltzTraP2, band interpolation and search for valleys (12 atoms, 17 bands, 278 irreducible k-points): 6 s on 4 vCPUs (Intel Xeon).", "Together these used 4.1 vCPU-hours."]}}